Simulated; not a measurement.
{"subject": "Diffusion of one Co adatom on TiN(111), with a full layer of O in the places of the next N", "series": ["Adatoms on TiN(111), with a full layer of O in the places of the next N, in which the adatom changes"], "substrate": "The cell has Ti₄₈N₃₆O₂₄ and one adatom, in 10.35 × 10.35 Å at 120°, and is 24.7 Å high. The slab was cut from the bulk crystal, with 7 atomic layers, of which 4 are Ti. The lowest 3 are held at the bulk's places. A held layer of O covers its back. Its lattice constants are r²SCAN+rVV10's. The full, ordered layer is an idealised ending. The clean slab was relaxed in each semilocal method, also from one random shake, which found nothing lower by over 0.02 eV.", "method": {"r²SCAN+rVV10": "Plane-wave PAW in the DFT code, with a cutoff of 570 eV (the middle of a smooth one), 3 × 3 k-points centred on Γ, Gaussian smearing of 0.15 eV extrapolated to zero, and a dipole correction. Spin is collinear, with a free moment. Each site and saddle is converged to 0.03 eV/Å on DFT's own forces, and each saddle's DFT curvature along its path is negative or nearly zero, unless a doubt says otherwise. Forces had an SCF tolerance of 1e-6 eV an atom, which is looser than the default. Each energy had the default, and the program's search for lower electronic states.", "rev-vdW-DF2": "Converged in the same way in the same cell, with a cutoff of 510 eV. Its points began at r²SCAN+rVV10's, and it had no search of its own for other sites or paths.", "RPBE": "Converged in the same way in the same cell, with a cutoff of 510 eV. Its points began at r²SCAN+rVV10's, and it had no search of its own for other sites or paths.", "search": "The learned potential PET-MAD-S v1.6.0 and then PET-OMat-S v1.0.0, corrected to this case's 26 r²SCAN+rVV10 points, proposed the structures. From 6 unlike places it found 2 sites and traced 2 paths between sites. Exchange with the surface's atoms isn't covered. Every energy here is DFT's, but which sites a saddle joins, and the stability of each point in other directions, rest on that corrected potential.", "left_out": "The energies have no zero-point or thermal part, and no spin–orbit coupling. The cell is neutral, and the surface has no defects but those named."}, "known_errors": ["Against 87 measured barriers on flat faces, mostly of metals, r²SCAN+rVV10's median error is 26% (0.08 eV), more often too high than too low, which misses our mark of 20%. Between cases that share an adatom or a substrate and differ by over 0.1 eV, it has the right order in 169 of 186 pairs, with a mean error of 47% of the mean difference. The measurements have errors too, and those of different laboratories sometimes differ severalfold. Only 9 of them aren't on metals (Ge(001), Si(001), TiO2(110), graphene), and there the median error is 31% (0.09 eV), or 26% in PBEsol.", "Against 26 measured adsorption energies of metal atoms, nearly all on metals, r²SCAN+rVV10's median error is 26% (0.53 eV; always guessing the measured median gives 15%), and it binds too strongly in 21. That misses our mark of 10%.", "A harder search from other starts, begun on another potential, was made for 19 random cases of this sort (4 slower ones, on the less symmetric faces above all, had not ended, and may do worse). It changed 1 of 18 barriers by over 0.03 eV (+0.12 eV), and 3 more had a value in only one of the searches. Rearranged structures are only met by chance, and it met one over 0.1 eV below the usual search's lowest in 4 of those cases. In one its lowest site was 0.1 eV (3%) lower.", "Thicker or wider slabs of this sort weren't tried with an adatom."], "meanings": "An adsorption energy is from the clean slab and the free atom, and is negative where the atom binds. A barrier for hopping is the highest saddle on the lowest route that was found from the adatom's lowest site to a copy of it, less that site's energy. A structure counts as rearranged, and not as a site, if an atom of the slab has left its place, or if the adatom lies over 2 Å below where it would touch the slab from above (by covalent radii).", "energies_eV": {"barrier for hopping, in the easiest direction": {"r²SCAN+rVV10": 0.411, "rev-vdW-DF2": 0.442, "RPBE": 0.349}, "adsorption energy": {"r²SCAN+rVV10": -2.859, "rev-vdW-DF2": -2.845, "RPBE": -2.074}}, "agreement_between_methods": ["The barrier for hopping spans 0.093 eV among these 3 methods, or 23% of their mean size.", "The adsorption energy spans 0.785 eV among these 3 methods, or 30% of their mean size.", "They agree on the sign of each energy that more than one of them gives."], "rates_per_second": {"about": "At 25, 100, 250 and 400 °C, for crossing one copy of that saddle from the site that its barrier counts from, by transition-state theory with no tunnelling or recrossing. Every method takes r²SCAN+rVV10's prefactors, which treat the adatom alone, on a held slab, as a quantum harmonic oscillator. The prefactors haven't been checked against measurements, and an error of 0.1 eV in a barrier changes a rate 49-fold at 25 °C and 5.6-fold at 400 °C.", "hopping, in the easiest direction": {"prefactor": "3.7e12, 3.7e12, 3.7e12, 3.7e12 (from vibrations of 5.5, 5.5 and 5.5 THz at the site, and 6.4 and 7.0 THz across the saddle)", "r²SCAN+rVV10": "4.2e5, 1.0e7, 4.1e8, 3.1e9", "rev-vdW-DF2": "1.3e5, 4.0e6, 2.0e8, 1.8e9", "RPBE": "4.7e6, 7.2e7, 1.6e9, 9.0e9", "fastest_over_slowest": "37, 18, 7.9, 5"}}, "routes_in_r²SCAN+rVV10": {"barrier for hopping, in the easiest direction": "Routes of this height span the whole plane. On the corrected potential one of them has 2 moves, of 1.7 and 1.7 Å, and advances by (2.6, -1.5) Å."}, "sites_and_saddles_in_r²SCAN+rVV10": {"lowest site": {"nearest_neighbours_A": "3 O at 1.96, 3 Ti at 2.66", "height_over_the_clean_slab's_outermost_atom_A": 1.0, "most_displaced_atom_of_the_slab": "O, by 0.11 Å", "adatom's_Bader_charge_e": 0.96, "adatom's_Hirshfeld_moment_muB": 2.04, "cell's_moment_muB": 2.23, "change_in_the_work_function_eV": -0.95, "atoms_around_the_adatom_A": "Co 0.00 0.00 0.00; O 0.87 1.51 -0.89; O -1.75 0.00 -0.89; O 0.87 -1.51 -0.89; Ti -0.87 1.51 -2.00; Ti 1.75 0.00 -2.00; Ti -0.87 -1.52 -2.00; N 0.00 0.00 -3.17; O -1.72 2.99 -0.98; O 3.45 0.00 -0.98; O -1.72 -2.99 -0.98; Ti 1.73 2.99 -1.91; Ti -3.46 0.00 -1.91; Ti 1.73 -2.99 -1.91"}, "saddle of the hop": {"energy_over_the_lowest_site_eV": 0.411, "nearest_neighbours_A": "2 O at 1.91, 1 Ti at 2.42", "height_over_the_clean_slab's_outermost_atom_A": 1.24, "most_displaced_atom_of_the_slab": "Ti, by 0.15 Å", "adatom's_Bader_charge_e": 0.92, "adatom's_Hirshfeld_moment_muB": 2.02, "cell's_moment_muB": 2.05, "change_in_the_work_function_eV": -1.15, "adatom's_rough_share_of_the_motion_along_the_path": 0.94, "atoms_around_the_adatom_A": "Co 0.00 0.00 0.00; O 1.40 0.64 -1.14; O -1.26 -0.89 -1.14; Ti -0.36 0.63 -2.31; O -1.20 2.09 -1.20; O 1.34 -2.32 -1.20; Ti 2.26 -0.88 -2.21; Ti -0.37 -2.39 -2.21; N 0.51 -0.88 -3.42; Ti -2.96 -0.89 -2.16; Ti 2.25 2.12 -2.16; O 1.36 3.60 -1.22; O -3.79 0.62 -1.22; N 0.51 2.13 -3.42; N -2.10 0.62 -3.42"}, "other site 1": {"energy_over_the_lowest_site_eV": 0.204, "nearest_neighbours_A": "3 O at 2.01, 1 Ti at 2.32", "height_over_the_clean_slab's_outermost_atom_A": 1.18, "most_displaced_atom_of_the_slab": "Ti, by 0.21 Å", "adatom's_Bader_charge_e": 0.97, "adatom's_Hirshfeld_moment_muB": 2.03, "cell's_moment_muB": 1.98, "change_in_the_work_function_eV": -1.15, "atoms_around_the_adatom_A": "Co 0.00 0.00 0.00; O 1.69 0.00 -1.09; O -0.85 1.46 -1.09; O -0.85 -1.47 -1.09; Ti 0.00 0.00 -2.32; O 1.71 2.96 -1.16; O 1.71 -2.96 -1.16; O -3.42 0.00 -1.16; Ti 2.61 -1.48 -2.10; Ti -0.02 3.00 -2.11; Ti -2.59 1.51 -2.10; Ti -0.02 -3.00 -2.11; Ti 2.61 1.49 -2.11; Ti -2.59 -1.52 -2.11; N 0.87 1.51 -3.38; N 0.87 -1.51 -3.38; N -1.74 0.00 -3.38"}}, "clean_surface": {"work_function_eV": {"r²SCAN+rVV10": 5.64, "rev-vdW-DF2": 5.91, "RPBE": 5.61}, "top_layer's_d_band_centre_from_the_Fermi_level_eV": {"r²SCAN+rVV10": {"Ti": 0.68}}}, "free_atom": {"moment_muB": {"r²SCAN+rVV10": 3.0, "rev-vdW-DF2": 3.0, "RPBE": 3.0}}, "run_times": ["r²SCAN+rVV10 relaxation of a clean slab (108 atoms): 578 s on 16 vCPUs (AMD EPYC).", "search for sites and paths on the learned potential PET-MAD-S v1.6.0 (109 atoms): 249 s on 8 vCPUs (AMD EPYC).", "r²SCAN+rVV10 single points that steer the search in the DFT code, 4 runs (109 atoms): 230 to 1,936 s each on 16 vCPUs (AMD EPYC, Intel Xeon).", "search for sites and paths on the learned potential PET-MAD-S v1.6.0, corrected to the DFT points so far (109 atoms): 436 s on 8 vCPUs (AMD EPYC).", "search for sites and paths on the learned potential PET-OMat-S v1.0.0, corrected to the DFT points so far, 2 runs (109 atoms): 116 to 138 s each on 8 vCPUs (AMD EPYC, Intel Xeon).", "r²SCAN+rVV10 points that settle a minimum, and its search for lower states, in the DFT code, 2 runs (109 atoms): 474 to 798 s each on 16 vCPUs (AMD EPYC, Intel Xeon).", "convergence of a site or saddle in the DFT code, with no result as it ran out of memory: 3,963 s on 16 vCPUs (Intel Xeon).", "r²SCAN+rVV10 points that settle a saddle, and its search for lower states, in the DFT code (109 atoms): 6,039 s on 32 vCPUs (Intel Xeon).", "r²SCAN+rVV10 single point of a clean slab, with the search for lower states, in the DFT code (108 atoms): 621 s on 16 vCPUs (AMD EPYC).", "r²SCAN+rVV10 states of a free atom in the DFT code (1 atoms): 275 s on 8 vCPUs (AMD EPYC).", "r²SCAN+rVV10 single points for the adatom's vibrations in the DFT code, 2 runs (109 atoms): 735 to 1,546 s each on 16 vCPUs (AMD EPYC, Intel Xeon 6975P-C).", "rev-vdW-DF2 relaxation of a clean slab, 2 runs (108 atoms): 31 to 286 s each on 16 vCPUs (AMD EPYC).", "rev-vdW-DF2 single point of a clean slab, with the search for lower states, in the DFT code (108 atoms): 261 s on 16 vCPUs (AMD EPYC).", "rev-vdW-DF2 states of a free atom in the DFT code (1 atoms): 67 s on 8 vCPUs (AMD EPYC).", "rev-vdW-DF2 points that settle a minimum, and its search for lower states, in the DFT code, 2 runs (109 atoms): 504 to 1,349 s each on 16 vCPUs (Intel Xeon).", "rev-vdW-DF2 points that settle a saddle, and its search for lower states, in the DFT code (109 atoms): 3,286 s on 16 vCPUs (AMD EPYC).", "RPBE relaxation of a clean slab, 2 runs (108 atoms): 24 to 261 s each on 16 vCPUs (AMD EPYC).", "RPBE single point of a clean slab, with the search for lower states, in the DFT code (108 atoms): 226 s on 16 vCPUs (AMD EPYC).", "RPBE states of a free atom in the DFT code (1 atoms): 26 s on 8 vCPUs (AMD EPYC).", "RPBE points that settle a minimum, and its search for lower states, in the DFT code, 2 runs (109 atoms): 318 to 336 s each on 16 vCPUs (AMD EPYC, Intel Xeon 6975P-C).", "RPBE points that settle a saddle, and its search for lower states, in the DFT code (109 atoms): 3,208 s on 16 vCPUs (Intel Xeon 6975P-C)."]}